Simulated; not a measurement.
{"formula": "Cs4PtTe", "space_group": "P4/mmm", "property": "relaxed structure and formation energy", "method": {"name": "r²SCAN", "program": "our DFT code", "known_error": "On alloys and other crystals with few anions or none in our tests, it missed measured formation enthalpies by 0.05 eV per atom and volumes by 1.5% on average. Its competing phases and elements may have used any of our builds. Put on one zero, their energies agreed within 0.13 meV per atom in nine of ten, but about one magnetic run in fifty ended in another state."}, "notes": ["A learned potential took the relaxation's first steps, and DFT finished it. No distortion of lower symmetry was looked for, except any that an order of spins or orbitals brings, so the crystal may be unstable against one.", "The values with spin–orbit coupling rest on a further run, with no atom moved. All the others leave it out. In our tests on six compounds, our DFT code and VASP differed by 0.01 eV per atom on average in the coupling's effect on the formation energy.", "The hull is built from a list of measured and predicted phases of these elements, in the same method. Most of those were relaxed by a learned potential and then loosely by DFT, which in a few left the potential's cell as it was.", "In our tests the cohesive energies of 22 transition metals missed by 0.4 eV per atom on average, and a compound carries its elements' errors in proportion.", "The formation energy is relative to bcc Cs, fcc Pt and trigonal Te.", "Our list of phases has no other structure of this formula, so none was compared.", "In an intermetallic compound, boride, carbide or silicide of a transition metal, the gap in r²SCAN can be too wide as well as too narrow.", "With spin–orbit coupling a gap in r²SCAN is usually too narrow, so it needn't be nearer the real one than the gap without."], "values": {"formation_energy_eV_per_atom": -0.657, "energy_above_hull_meV_per_atom": 37, "cohesive_energy_eV_per_atom": 2.44, "band_gap_eV": 1.57, "gap_is_direct": true, "least_direct_gap_eV": 1.57, "density_g_per_cm3": 4.54, "volume_Å3_per_atom": 52.06, "magnetic_order": "none", "formation_energy_with_spin_orbit_eV_per_atom": -0.622, "band_gap_with_spin_orbit_eV": 1.18, "least_direct_gap_with_spin_orbit_eV": 1.18, "dimensions_of_bonding": 3, "is_polar": false, "nearest_neighbours_Å": {"Cs–Pt": 3.61, "Cs–Te": 3.8}, "neighbours": {"Cs": "2 Pt at 3.61 Å, 2 Te at 3.80 Å and 6 Cs (1 at 3.99, 4 at 4.25 and 1 at 4.66 Å)", "Pt": "8 Cs at 3.61 Å [cube]", "Te": "8 Cs at 3.80 Å [TeCs₈ cube]"}, "lowest_mixture_of_other_formulas": [{"formula": "Cs2Te", "space_group": "Fm-3m", "share_of_atoms": 0.5, "formation_energy_eV_per_atom": -1.24, "structure_is_by_analogy": true}, {"formula": "Cs2Pt3", "space_group": "C2/m", "share_of_atoms": 0.278, "formation_energy_eV_per_atom": -0.267, "structure_is_from": "Alexandria"}, {"formula": "Cs", "share_of_atoms": 0.222}], "energy_above_that_mixture_meV_per_atom": 37}, "structure": {"cell": {"a": 6.01, "c": 8.647}, "sites": [["Cs", "4i", 0, 0.5, 0.2307], ["Pt", "1a", 0, 0, 0], ["Te", "1d", 0.5, 0.5, 0.5]], "relaxed_in": "r²SCAN", "before_relaxation": {"source": "a calculated one from the Open Quantum Materials Database", "space_group": "P4/mmm", "cell": {"a": 6.046, "c": 8.602}, "sites": [["Cs", "4i", 0, 0.5, 0.2326], ["Pt", "1a", 0, 0, 0], ["Te", "1d", 0.5, 0.5, 0.5]]}}, "notes_on_the_results": {"notes": ["The relaxed crystal is itself among the listed phases, one from OQMD.", "No moments survive from a start with parallel spins.", "The band gap is direct, at Z."]}, "run_times": {"relaxation_and_ground_state": ["The learned potential PET-MAD, first guess at the structure, which DFT may not use (6 atoms): 7 s on 4 vCPUs (AMD EPYC).", "Our DFT code, r²SCAN single point, 2 runs (6 atoms, 36 k-points): 4 s and 9 s (spin-polarised) on 4 vCPUs (Intel Xeon).", "Our DFT code, r²SCAN relaxation, 2 runs (6 atoms): 11 s (108 k-points, 2 steps) and 18 s (36 k-points, 6 steps) on 4 vCPUs (Intel Xeon).", "Our DFT code, r²SCAN single point with band energies, 2 runs (6 atoms, 36 k-points): 9 s (bands at 16 k-points) and 11 s (bands at 65 k-points) on 4 vCPUs (Intel Xeon).", "Our DFT code, r²SCAN+SOC single point with band energies (6 atoms, 36 k-points, bands at 9 k-points): 35 s on 4 vCPUs (Intel Xeon).", "Our DFT code, r²SCAN+SOC single point with band energies (6 atoms, 36 k-points, with a search for the band edges over many further k-points): 7 s on 16 vCPUs (Intel Xeon).", "Together these used 8.8 vCPU-minutes."]}}